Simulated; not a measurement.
{"subject": "Diffusion of one Pt adatom on one layer of pseudomorphic Pt on Ru(0001)", "series": ["Adatoms on one layer of pseudomorphic Pt on Ru(0001), in which the adatom changes", "Pt adatoms on Ru(0001), with a pseudomorphic cap beneath them, in which the cap changes"], "substrate": "The cell has Pt₁₆Ru₄₈ and one adatom, in 10.79 × 10.79 Å at 60°, and is 21.9 Å high. It was cut from the hcp crystal (a = 2.697 Å in r²SCAN+rVV10, and r²SCAN+rVV10's c/a of 1.577), with close-packed rows along x, and its lowest 32 atoms are held. The added element's arrangement is a chosen model, begun on the sites that continue the metal's own stacking, and wasn't compared with others, such as mixed, clustered or misfitted ones. The clean slab was relaxed in each semilocal method, also from one random shake, which found nothing lower by over 0.02 eV. No other reconstruction was tried, whatever the real face does.", "method": {"r²SCAN+rVV10": "Plane-wave PAW in the DFT code, with a cutoff of 570 eV (the middle of a smooth one), 3 × 3 k-points centred on Γ, Gaussian smearing of 0.15 eV extrapolated to zero, and a dipole correction. Sites and saddles were run without spin, unless a test of each found a lower magnetic state. Each site and saddle is converged to 0.03 eV/Å on DFT's own forces, and each saddle's DFT curvature along its path is negative or nearly zero, unless a doubt says otherwise. Forces had an SCF tolerance of 1e-6 eV an atom, which is looser than the default. Each energy had the default, and the program's search for lower electronic states.", "PBEsol": "Converged in the same way at its own lattice constant (-0.2%), with a cutoff of 420 eV. Its points began at r²SCAN+rVV10's, and it had no search of its own for other sites or paths.", "RPBE": "Converged in the same way at its own lattice constant (+1.4%), with a cutoff of 420 eV. Its points began at r²SCAN+rVV10's, and it had no search of its own for other sites or paths.", "search": "The learned potential PET-MAD-S v1.6.0, corrected to this case's 14 r²SCAN+rVV10 points, proposed the structures. From 6 unlike places it found 2 sites and traced 1 path between sites, and 4 exchanges with one surface atom, of which DFT followed the lowest if it came within about 0.6 eV of the hops. Every energy here is DFT's, but which sites a saddle joins, and the stability of each point in other directions, rest on that corrected potential. An exchange that DFT didn't follow can still end far below the adatom's lowest site.", "left_out": "The energies have no zero-point or thermal part, and no spin–orbit coupling. The cell is neutral, and the surface has no defects but those named."}, "known_errors": ["No measurement on a strained, capped, alloyed or partly covered metal was compared. Against 87 measured barriers on flat faces, mostly of metals, r²SCAN+rVV10's median error is 26% (0.08 eV), more often too high than too low, which misses our mark of 20%. Between cases that share an adatom or a substrate and differ by over 0.1 eV, it has the right order in 169 of 186 pairs, with a mean error of 47% of the mean difference. The measurements have errors too, and those of different laboratories sometimes differ severalfold. On the 67 that all three have, the median errors are 25% in r²SCAN+rVV10, 26% in PBEsol and 19% in RPBE.", "Against 26 measured adsorption energies of metal atoms, nearly all on metals, r²SCAN+rVV10's median error is 26% (0.53 eV; always guessing the measured median gives 15%), and it binds too strongly in 21. That misses our mark of 10%.", "A harder search from other starts, begun on another potential, was made for 24 random cases of this sort. It changed none of 31 barriers by over 0.03 eV, and 2 more had a value in only one of the searches. Rearranged structures are only met by chance, and it met one over 0.1 eV below the usual search's lowest in 1 of those cases. In one its lowest site was 1.6 eV (20%) higher.", "In 15 random cases on flat metals, two more layers with a finer k-mesh and more vacuum changed barriers by a mean of 0.01 eV (2% of their mean size) and at most 0.03 eV, and adsorption energies by a mean of 0.04 eV (1% or less of their mean size) and at most 0.14 eV. In 1 case the larger cell gave no barrier. In one more the two cells' lowest sites were unlike structures, 2.8 eV apart.", "In 11 random cases on flat metals, a wider cell changed barriers by a mean of 0.01 eV (3% of their mean size) and at most 0.07 eV, and adsorption energies by a mean of 0.04 eV (1% of their mean size) and at most 0.11 eV. In one more the two cells' lowest sites were unlike structures, 1.1 eV apart."], "meanings": "An adsorption energy is from the clean slab and the free atom, and is negative where the atom binds. A barrier for hopping is the highest saddle on the lowest route that was found from the adatom's lowest site to a copy of it, less that site's energy. A structure counts as rearranged, and not as a site, if an atom of the slab has left its place, or if the adatom lies over 2 Å below where it would touch the slab from above (by covalent radii).", "energies_eV": {"barrier for hopping, in the easiest direction": {"r²SCAN+rVV10": 0.187, "PBEsol": 0.182, "RPBE": 0.164}, "adsorption energy": {"r²SCAN+rVV10": -4.214, "PBEsol": -4.435, "RPBE": -3.303}}, "agreement_between_methods": ["The barrier for hopping spans 0.023 eV among these 3 methods, or 13% of their mean size.", "The adsorption energy spans 1.132 eV among these 3 methods, or 28% of their mean size.", "They agree on the sign of each energy that more than one of them gives."], "rates_per_second": {"about": "At 25, 100, 250 and 400 °C, for crossing one copy of that saddle from the site that its barrier counts from, by transition-state theory with no tunnelling or recrossing. Every method takes r²SCAN+rVV10's prefactors, which treat the adatom alone, on a held slab, as a quantum harmonic oscillator. The prefactors haven't been checked against measurements, and an error of 0.1 eV in a barrier changes a rate 49-fold at 25 °C and 5.6-fold at 400 °C.", "hopping, in the easiest direction": {"prefactor": "1.5e12, 1.5e12, 1.5e12, 1.5e12 (from vibrations of 1.9, 1.9 and 4.5 THz at the site, and 2.5 and 4.5 THz across the saddle)", "note": "The barrier is under 3 kT from 400 °C in RPBE. The motion is then no longer by separate hops, and the rate is only a scale.", "r²SCAN+rVV10": "1.0e9, 4.5e9, 2.4e10, 6.0e10", "PBEsol": "1.3e9, 5.2e9, 2.6e10, 6.5e10", "RPBE": "2.5e9, 9.1e9, 3.9e10, 8.9e10", "fastest_over_slowest": "2.4, 2, 1.7, 1.5"}}, "routes_in_r²SCAN+rVV10": {"barrier for hopping, in the easiest direction": "Routes of this height span the whole plane. On the corrected potential one of them has 2 moves, of 1.6 and 1.6 Å, and advances by (-1.4, 2.3) Å."}, "sites_and_saddles_in_r²SCAN+rVV10": {"lowest site": {"place": "an fcc hollow (above no atom of the second layer)", "nearest_neighbours_A": "3 Pt at 2.59", "height_over_the_clean_slab's_outermost_atom_A": 2.03, "most_displaced_atom_of_the_slab": "Pt, by 0.03 Å", "adatom's_Bader_charge_e": -0.08, "adatom's_Hirshfeld_moment_muB": 0.0, "change_in_the_work_function_eV": -0.39, "atoms_around_the_adatom_A": "Pt 0.00 0.00 0.00; Pt 1.37 0.79 -2.05; Pt 0.00 -1.59 -2.05; Pt -1.37 0.79 -2.05; Pt 2.71 -1.56 -2.03; Pt -2.71 -1.56 -2.03; Pt 0.00 3.13 -2.03"}, "saddle of the hop": {"energy_over_the_lowest_site_eV": 0.187, "place": "a bridge", "nearest_neighbours_A": "2 Pt at 2.52", "height_over_the_clean_slab's_outermost_atom_A": 2.03, "most_displaced_atom_of_the_slab": "Pt, by 0.08 Å", "adatom's_Bader_charge_e": -0.08, "adatom's_Hirshfeld_moment_muB": 0.0, "change_in_the_work_function_eV": -0.36, "adatom's_rough_share_of_the_motion_along_the_path": 0.96, "atoms_around_the_adatom_A": "Pt 0.00 0.00 0.00; Pt 0.69 1.22 -2.10; Pt -0.71 -1.21 -2.10; Pt 2.00 -1.15 -1.99; Pt -2.02 1.17 -1.99; Pt 0.67 -3.52 -2.03; Pt 3.38 1.18 -2.03; Pt -0.69 3.53 -2.03; Pt -3.40 -1.17 -2.03"}, "other site 1": {"energy_over_the_lowest_site_eV": 0.026, "place": "an hcp hollow (above an atom of the second layer)", "nearest_neighbours_A": "3 Pt at 2.59", "height_over_the_clean_slab's_outermost_atom_A": 2.03, "most_displaced_atom_of_the_slab": "Pt, by 0.03 Å", "adatom's_Bader_charge_e": -0.07, "adatom's_Hirshfeld_moment_muB": 0.0, "change_in_the_work_function_eV": -0.4, "atoms_around_the_adatom_A": "Pt 0.00 0.00 0.00; Pt 0.00 1.58 -2.05; Pt -1.37 -0.79 -2.05; Pt 1.37 -0.79 -2.05; Pt -2.71 1.56 -2.02; Pt 2.71 1.56 -2.02; Pt 0.00 -3.13 -2.02"}}, "clean_surface": {"work_function_eV": {"r²SCAN+rVV10": 5.62, "PBEsol": 5.62, "RPBE": 5.34}, "top_layer's_d_band_centre_from_the_Fermi_level_eV": {"r²SCAN+rVV10": {"Pt": -2.79}}}, "free_atom": {"moment_muB": {"r²SCAN+rVV10": 2.0, "PBEsol": 2.0, "RPBE": 2.0}, "has_fractional_occupations_in": ["PBEsol"]}, "run_times": ["r²SCAN+rVV10 relaxation of a bulk metal in the DFT code (2 atoms): 12 s on 8 vCPUs (AMD EPYC).", "r²SCAN+rVV10 relaxation of a clean slab (64 atoms): 545 s on 16 vCPUs (AMD EPYC).", "search for sites and paths on the learned potential PET-MAD-S v1.6.0 (65 atoms): 99 s on 8 vCPUs (Intel Xeon).", "r²SCAN+rVV10 single points that steer the search in the DFT code, 3 runs (65 atoms): 170 to 396 s each on 16 vCPUs (AMD EPYC, Intel Xeon 6975P-C).", "search for sites and paths on the learned potential PET-MAD-S v1.6.0, corrected to the DFT points so far, 2 runs (65 atoms): 115 to 343 s each on 8 vCPUs (AMD EPYC).", "r²SCAN+rVV10 points that settle a minimum, and its search for lower states, in the DFT code, 2 runs (65 atoms): 613 to 1,061 s each on 16 vCPUs (AMD EPYC, Intel Xeon 6975P-C).", "r²SCAN+rVV10 points that settle a saddle, and its search for lower states, in the DFT code (65 atoms): 2,704 s on 16 vCPUs (Intel Xeon).", "r²SCAN+rVV10 single point of a clean slab, with the search for lower states, in the DFT code (64 atoms): 586 s on 16 vCPUs (AMD EPYC).", "r²SCAN+rVV10 states of a free atom in the DFT code (1 atoms): 323 s on 8 vCPUs (AMD EPYC).", "r²SCAN+rVV10 single points for the adatom's vibrations in the DFT code, 2 runs (65 atoms): 419 to 530 s each on 16 vCPUs (Intel Xeon, Intel Xeon 6975P-C).", "PBEsol relaxation of a bulk metal in the DFT code (2 atoms): 8 s on 8 vCPUs (AMD EPYC).", "PBEsol relaxation of a clean slab, 2 runs (64 atoms): 16 to 187 s each on 16 vCPUs (AMD EPYC).", "PBEsol single point of a clean slab, with the search for lower states, in the DFT code (64 atoms): 298 s on 16 vCPUs (AMD EPYC).", "PBEsol states of a free atom in the DFT code (1 atoms): 16 s on 8 vCPUs (AMD EPYC).", "PBEsol points that settle a minimum, and its search for lower states, in the DFT code, 2 runs (65 atoms): 242 to 344 s each on 16 vCPUs (AMD EPYC).", "PBEsol points that settle a saddle, and its search for lower states, in the DFT code (65 atoms): 437 s on 16 vCPUs (Intel Xeon).", "RPBE relaxation of a bulk metal in the DFT code (2 atoms): 8 s on 8 vCPUs (AMD EPYC).", "RPBE relaxation of a clean slab, 2 runs (64 atoms): 16 to 191 s each on 16 vCPUs (AMD EPYC).", "RPBE single point of a clean slab, with the search for lower states, in the DFT code (64 atoms): 202 s on 16 vCPUs (AMD EPYC).", "RPBE states of a free atom in the DFT code (1 atoms): 24 s on 8 vCPUs (AMD EPYC).", "RPBE points that settle a minimum, and its search for lower states, in the DFT code, 2 runs (65 atoms): 173 to 313 s each on 16 vCPUs (AMD EPYC, Intel Xeon 6975P-C).", "RPBE points that settle a saddle, and its search for lower states, in the DFT code (65 atoms): 479 s on 16 vCPUs (Intel Xeon)."]}